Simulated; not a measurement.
{"step": "NiCl2* → NiCl* + Cl*", "covered_by": "CH3*, 6 in the cell, or 5.2 a nm²", "face": "NiSi(111)", "about": "Part of a network of reactions for the thermal atomic layer deposition of NiSi on itself. The slab was cut from the crystal at rev-vdW-DF2's lattice (a = 5.156, b = 3.364, c = 5.600 Å), and is 8.2 Å thick, with its lowest 57% of atoms held and Ni and Si outermost. In rev-vdW-DF2 it had the lowest surface energy, by only 1 to 3%, of 39 endings of 9 low-index faces that aren't polar, each in its smallest cell, at chemical potentials midway between those of the film's equilibria with its two neighbouring solids. In rev-vdW-DF2's tests of this slab with Cl, CO and an adatom, a finer k-mesh than the energies' moved an energy of adsorption by up to 0.01 eV (0.8%), a wider cell (where the site was the same) by 0.009 eV (0.7%), and more held layers by 0.03 eV (2.3%), where the percentages are of those energies' mean size.", "method": "Plane-wave PAW DFT in our DFT code. rev-vdW-DF2 made the structures and vibrations, from starts that learned potentials proposed, and r²SCAN+rVV10, optB88-vdW and RPBE are single points on those structures. optB88-vdW is close kin to rev-vdW-DF2, so their agreement shows little. RPBE has no dispersion, so it binds large fragments too weakly, to the slab and to each other. A star marks what is adsorbed. Energies are electronic, with no zero-point energy unless they say so. PET-MAD ran with D3 dispersion. The slab is Ni42Si48, with its lowest 51 atoms held, in a cell of 1.16 nm² by 25 Å, with a dipole correction. Its k-mesh is 2×2 shifted for structures and 3×3 shifted for energies, which are extrapolated from a Gaussian smearing of 0.2 eV. Each energy had a search for lower electronic states. rev-vdW-DF2's also tested for a magnet, and the other methods have spin only where it found one. In a bond or a structure the slab's atoms are marked (s) and the layer's (l), and z is from the slab's highest atom under the layer alone. Atoms count as bonded within 1.22 times the sum of their covalent radii plus 0.1 Å, and hollows of different stacking aren't told apart. Wavenumbers are with the slab held still, so by the reduced mass the stretch of a bond to one of its atoms is too low, by up to about half where that atom is much the lighter. The layer is held still too, so the stretch of a heavy atom's bond to one of its light atoms can be several times too low. The layer's copies are spectators, and whatever the equation names is added to them. Every structure has that same count, which stay whole on the slab but are arranged anew, and its energy is taken against the layer alone, as its own search arranged it, which needn't be the lowest way. What is added can squeeze the spectators into the rest of a small cell, which can cost more than on a wide face at this coverage. Only a metal atom that is added, bare or in a complex, may bond to spectators, and not if one of its ligands is their like. Any other bond to one counts as another species, and so as another step. Whether such a layer would form, or last at a process's temperature, isn't tested here. Each reactant and product is at its lowest found, in a cell of its own with the whole layer. But NiCl2* was sought by landing the free molecule, so a lower form may lie behind a barrier. A path may pass through such a form, and the values still count from the given one.", "the_layer_alone_in_rev-vdW-DF2": {"copies_by_their_bonds": {"C to 1 Si": 6}}, "search": "The learned potential PET-MAD began 18 scans and 40 guesses with the bonds half made, tried tops in 64 further arrangements of the spectators, and refined the lowest. DFT tried 2 of its lowest paths, and a lower one may exist. Moves between sites, of the spectators too, are taken to be faster than the step.", "known_errors": ["Against 15 barriers of small molecules on Ru, Rh, Ir and NiAl, derived from measurements (three are those of functionals that match molecular beams, one of them RPBE), the mean absolute error was 0.41 eV (46% of the mean size) in rev-vdW-DF2, 0.50 (55%) in r²SCAN+rVV10, 0.35 (39%) in optB88-vdW and 0.16 (18%) in RPBE. On average rev-vdW-DF2 put the 7 from the gas 0.56 eV (77%) too low, the 5 splittings on the surface 0.29 eV (31%) too low and the 3 recombinations 0.28 eV (22%) too high. In rev-vdW-DF2, 29 differences between them of over 0.2 eV (0.87 on average) were 58% off, and 86% had the right sign. So rev-vdW-DF2 missed our pass mark (0.2 eV and 25%, with differences under 50% off and 85% right in sign). RPBE met it. Trends between faces are barely tested. No measured case had a halogen, a precursor or a large ligand, or was on Mo or a silicide.", "In all 26 whole reactions that were checked against tabulated enthalpies (of metal halides, carbonyls and RuO₄), all four methods put the way from the gaseous precursor to the film too far uphill, by a mean 1.6 to 1.9 eV a molecule (47% to 57% of the mean size). Their spread doesn't show this error, and how it's shared among the steps is unknown.", "That check is of clean faces. Among spectators only two values were checked, water's binding among O on Ru and CO's barrier to burning among O on Rh (with 0.44 of a layer, against the measured 0.5), and the mean absolute error was 0.18 eV (20% of the mean size) in rev-vdW-DF2, 0.33 (37%) in r²SCAN+rVV10, 0.18 (21%) in optB88-vdW and 0.27 (30%) in RPBE. These are too few for a pass.", "A lower arrangement may exist. A fragment that is no step's reactant has seldom had such a start.", "Of 161 random states and tops on covered faces, a search twice as long from another seed found one lower by over 0.1 eV for 29 (18%), by 1.12 eV at most, and only a higher one for 25. It found one for 1 of the 2 that had none.", "In 14 random cases with no spin in the narrower cells, VASP's r²SCAN+rVV10 gave the saddles' heights over their two ends within 0.008 eV of this program's on average (1.0% of their mean size), and 0.04 eV at worst."], "outcome": "The top is a saddle that was converged on DFT's forces, with a negative curvature along its mode. DFT relaxations from its two sides gave the structures before and after it. Those could stop at 0.05 eV/Å, so either may be a shelf and no true minimum.", "top_above_the_reactants_eV": {"covered": {"rev-vdW-DF2": 0.65, "r²SCAN+rVV10": 0.88, "optB88-vdW": 0.54, "RPBE": 0.48, "range": "0.40 eV, 63% of their mean size (0.34 eV without RPBE)"}, "clean": {"rev-vdW-DF2": 0.2, "r²SCAN+rVV10": 0.25, "optB88-vdW": 0.21, "RPBE": 0.18}}, "top_above_the_free_molecule_eV": {"covered": {"rev-vdW-DF2": -2.59, "r²SCAN+rVV10": -2.23, "optB88-vdW": -2.57, "RPBE": -1.13, "range": "1.46 eV, 69% of their mean size (0.36 eV without RPBE)", "signs": "agree"}, "clean": {"rev-vdW-DF2": -3.94, "r²SCAN+rVV10": -3.8, "optB88-vdW": -3.82, "RPBE": -2.77}}, "top_above_the_products_eV": {"covered": {"rev-vdW-DF2": 0.81, "r²SCAN+rVV10": 0.94, "optB88-vdW": 0.76, "RPBE": 0.71, "range": "0.23 eV, 29% of their mean size (0.18 eV without RPBE)"}, "clean": {"rev-vdW-DF2": 0.95, "r²SCAN+rVV10": 1.03, "optB88-vdW": 0.97, "RPBE": 1.05}}, "reaction_energy_eV": {"covered": {"rev-vdW-DF2": -0.16, "r²SCAN+rVV10": -0.06, "optB88-vdW": -0.22, "RPBE": -0.23, "range": "0.17 eV, 101% of their mean size (0.16 eV without RPBE)", "signs": "agree"}, "clean": {"rev-vdW-DF2": -0.75, "r²SCAN+rVV10": -0.78, "optB88-vdW": -0.76, "RPBE": -0.87}}, "rise_of_the_top_from_the_clean_face_eV": {"rev-vdW-DF2": 1.36, "r²SCAN+rVV10": 1.57, "optB88-vdW": 1.25, "RPBE": 1.64, "range": "0.39 eV, 27% of their mean size (0.32 eV without RPBE)", "signs": "agree"}, "entrance": "PET-MAD pressed the molecule through the layer onto the slab and lifted it off in several ways, and DFT relaxed only the highest point of the lowest one or two, with the height of its centre held and springs that keep its bonds from stretching far, which can raise it. A point whose layer then moved by over 0.8 Å is passed over, so the easiest way in may be lower. It lay 3.9 Å from the slab, and at -0.74 eV against the free molecule in rev-vdW-DF2. So no clear barrier over the gas was seen, but the potential may hide one further in. The layer moved by up to 0.3 Å in that relaxation, so a point further in may lie higher.", "rates": {"about": "By transition-state theory, at kT/h over the highest in free energy of the top and the two sides, with no tunnelling, diffusion or count of equivalent paths. Where two fragments meet, a constant is per site, and is to be multiplied by both coverages. The adsorbate's atoms vibrate harmonically on a rigid slab, with imaginary modes and those under 50 cm⁻¹ raised to that, which understates the entropy of what is loosely bound. They leave out the layer's own vibrations and the entropy of its arrangements.", "°C": [200, 300, 400], "forward": {"rev-vdW-DF2_zero_point_change_to_the_top_eV": -0.01, "rev-vdW-DF2_prefactor_over_the_top_at_300_°C_per_s": "2.6e+12", "log10_rate_constant_per_s": {"rev-vdW-DF2": [5.5, 6.7, 7.6], "r²SCAN+rVV10": [3.1, 4.8, 5.9], "optB88-vdW": [6.7, 7.7, 8.4], "RPBE": [7.4, 8.3, 8.9], "range": [4.3, 3.5, 3.0], "range_without_RPBE": [3.6, 2.9, 2.5]}}, "backward": {"rev-vdW-DF2_zero_point_change_to_the_top_eV": -0.01, "rev-vdW-DF2_prefactor_over_the_top_at_300_°C_per_s": "1.8e+12", "log10_rate_constant_per_s": {"rev-vdW-DF2": [3.7, 5.2, 6.2], "r²SCAN+rVV10": [2.3, 4.1, 5.3], "optB88-vdW": [4.2, 5.6, 6.6], "RPBE": [4.8, 6.1, 7.0], "range": [2.5, 2.0, 1.7], "range_without_RPBE": [1.9, 1.5, 1.3]}}, "from_the_gas": {"about": "Of an ideal gas that is trapped at every collision, and then either leaves or takes this step, on 15 sites a nm². It assumes a free way to where the path begins, which may be a ready hole in the layer, so the real chance may be orders of magnitude lower.", "collisions_per_site_and_s_at_10_Pa": [7100.0, 6400.0, 5900.0], "log10_chance_per_collision_if_the_way_in_is_free": {"rev-vdW-DF2": [0.0, 0.0, 0.0], "r²SCAN+rVV10": [0.0, 0.0, 0.0], "optB88-vdW": [0.0, 0.0, 0.0], "RPBE": [0.0, 0.0, 0.0], "range": [0.0, 0.0, 0.0], "range_without_RPBE": [0.0, 0.0, 0.0]}}}, "in_rev-vdW-DF2": {"apart": {"NiCl2*": "Ni to 2 Ni and 3 Si; Cl to 1 Ni; Cl to 1 Si", "NiCl*": "Ni to 3 Ni and 3 Si; Cl to 1 Ni", "Cl*": "Cl to 1 Ni and 1 Si"}, "along_the_path": {"before": {"eV_against_the_top_on_the_structures_mesh": -0.4, "parting_Ni1–Cl2_Å": 2.23, "bonded": "Ni to 2 Ni and 3 Si; Cl to 1 Ni; Cl to 1 Si"}, "top": {"eV_against_the_top_on_the_structures_mesh": 0.0, "parting_Ni1–Cl2_Å": 3.15, "bonded": "Ni to 2 Ni and 3 Si; Cl to 1 Ni; Cl to 1 Si"}, "after": {"eV_against_the_top_on_the_structures_mesh": -0.24, "parting_Ni1–Cl2_Å": 4.11, "bonded": "Ni to 2 Ni and 3 Si; Cl to 1 Ni and 1 Si; Cl to 1 Si"}}, "at_the_top": {"bonds_to_the_slab_Å": {"Ni1–Si(s)": [2.21, 2.25, 2.4], "Ni1–Ni(s)": [2.52, 2.62], "Cl2–Ni(s)": [2.32], "Cl3–Si(s)": [2.26]}, "own_bonds_Å": {"Ni1–Cl3": 2.32}, "bader_charge_e": -1.3, "bader_charges_e": {"Ni1": -0.11, "Cl2": -0.55, "Cl3": -0.64}, "work_function_eV": {"the_layer_alone": 4.12, "with_it": 4.69}, "wavenumbers_cm-1": "71i 119 127 135 138 180 200 206 273", "to_the_nearest_spectators_Å": ["Cl2–H(l) 2.43", "Cl3–H(l) 2.59", "Cl3–H(l) 2.80"], "structure_Å": "Ni1 0.00 0.00 0.39; Cl2 -2.69 -0.54 1.94; Cl3 1.56 -0.50 2.03; Ni(s) 1.34 0.96 -1.52; Si(s) -0.74 1.83 -0.70; Si(s) -1.12 -1.68 -0.51; Ni(s) -2.53 0.20 -0.26; Si(s) 2.25 -0.69 -0.11; H(l) -3.16 1.79 2.43; H(l) -0.04 -2.52 2.05; H(l) 4.33 -0.90 2.27"}}, "doubts": ["Some of these results are doubtful; see the notes after them."], "notes_on_the_results": {"doubts": ["On PET-MAD 12 of 56 starts of NiCl2* broke up, so it may split where it reaches the slab, as most of those starts put it in a ready hole in the layer. Its state is only the lowest that stayed whole.", "On PET-MAD 30 of 112 starts of NiCl2* on the clean face broke up, so it may split as it lands. Its state is only the lowest that stayed whole."]}, "run_times": ["a search for a fragment's layers with the learned potential PET-MAD (154 atoms): 2,962 s on 16 vCPUs (AMD EPYC).", "anneals by molecular dynamics, and relaxations with a learned potential, and not DFT (114 atoms): 121 s on one shared H100.", "relaxations with a learned potential, and not DFT (114 atoms): 2 s on one shared H100.", "rev-vdW-DF2 relaxation of a slab in our DFT code, 5 runs (114 atoms): 107 to 521 s each on 16 vCPUs (AMD EPYC, Intel Xeon).", "rev-vdW-DF2 single point on a slab in our DFT code, with a search for lower electronic states, 3 runs (114 to 117 atoms): 39 to 1,234 s each on 16 vCPUs (AMD EPYC, Intel Xeon).", "a search for a fragment's poses with the learned potential PET-MAD (93 atoms): 832 s on 16 vCPUs (AMD EPYC).", "a search for a step's saddles with the learned potential PET-MAD, 2 runs (93 to 117 atoms): 1,436 to 1,651 s each on 16 vCPUs (AMD EPYC).", "a search for a fragment's poses among spectators with the learned potential PET-MAD (117 atoms): 922 s on 16 vCPUs (Intel Xeon).", "rev-vdW-DF2 search for a saddle and its ends in our DFT code, with the learned potential PET-MAD choosing the steps (117 atoms): 982 s on 16 vCPUs (AMD EPYC).", "r²SCAN+rVV10 single point on a slab in our DFT code, with a search for lower electronic states, 2 runs (114 to 117 atoms): 222 to 237 s each on 16 vCPUs (AMD EPYC, Intel Xeon).", "optB88-vdW single point on a slab in our DFT code, with a search for lower electronic states, 2 runs (114 to 117 atoms): 71 to 243 s each on 16 vCPUs (AMD EPYC, Intel Xeon).", "RPBE single point on a slab in our DFT code, with a search for lower electronic states, 2 runs (114 to 117 atoms): 58 to 101 s each on 16 vCPUs (AMD EPYC, Intel Xeon).", "rev-vdW-DF2 force constants of an adsorbate by finite differences in our DFT code (117 atoms): 817 s on 16 vCPUs (Intel Xeon)."]}